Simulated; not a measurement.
{"series": "MoCl5* → MoCl4* + Cl*, on the clean faces of conductors", "what_changes": "the face", "about": "These values are gathered from the members' own records, and the series may have further members that aren't given here. A pair of members is compared in the methods that have both. The methods disagree on it if two put it in opposite orders, each by more than any stated margin, and it's otherwise too close to tell if one is within that margin. Signs are counted likewise. A percentage is null where the mean size is within the margin. Agreement between methods doesn't show that they're right.", "quantities": [{"quantity": "the reaction's energy, in eV", "methods_and_checks": ["Plane-wave PAW DFT. rev-vdW-DF2 made the structures and vibrations, from starts that learned potentials proposed, and r²SCAN+rVV10, optB88-vdW and RPBE are single points on those structures. optB88-vdW is close kin to rev-vdW-DF2, so their agreement shows little, and RPBE has no dispersion, so it binds large fragments too weakly. A star marks what is adsorbed. Each fragment is alone in its cell on a clean face, where a film that grows is crowded and rough. Energies are electronic, with no zero-point energy unless they say so. Against 9 binding energies of H, O and small molecules on Ru, Rh and Ir, derived from measurements, the mean absolute error was 0.33 eV (29% of the mean size) in rev-vdW-DF2, 0.49 (43%) in r²SCAN+rVV10, 0.33 (29%) in optB88-vdW and 0.29 (25%) in RPBE. In rev-vdW-DF2, all of them were too strong. RPBE's error is mostly that of NH₃ and two alkanes, which it binds too weakly or not at all. In rev-vdW-DF2, 7 differences between them of over 0.2 eV (0.61 on average) were 25% off, and 100% had the right sign. So rev-vdW-DF2 missed our pass mark (0.2 eV and 25%, with differences under 50% off and 85% right in sign). Trends between faces are barely tested. No measured case had a halogen, a precursor or a large ligand, or was on Mo or a compound. In all 26 whole reactions that were checked against tabulated enthalpies (of metal halides, carbonyls and RuO₄), all four methods put the way from the gaseous precursor to the film too far uphill, by a mean 1.6 to 1.9 eV a molecule (47% to 57% of the mean size). Their spread doesn't show this error, and how it's shared among the steps is unknown."], "members": [{"member": "Mo(110)", "rev-vdW-DF2": -1.35, "r²SCAN+rVV10": -1.32, "optB88-vdW": -1.41, "RPBE": -1.34}, {"member": "Mo(111)", "rev-vdW-DF2": -0.64, "r²SCAN+rVV10": -0.69, "optB88-vdW": -0.76, "RPBE": -0.72}, {"member": "Mo(321)", "rev-vdW-DF2": -1.16, "r²SCAN+rVV10": -1.27, "optB88-vdW": -1.25, "RPBE": -1.3}, {"member": "Mo₃Si(110)", "rev-vdW-DF2": -0.43, "r²SCAN+rVV10": -0.22, "optB88-vdW": -0.45, "RPBE": -0.31}, {"member": "Mo₅Si₃(110)", "note": "MoCl4* is 0.79 eV higher in rev-vdW-DF2 in the lowest pose found with no bond past the usual limit.", "rev-vdW-DF2": -1.13, "r²SCAN+rVV10": -1.15, "optB88-vdW": -1.16, "RPBE": -1.17}, {"member": "hexagonal MoSi₂(10-11)", "note": "MoCl5* moves an atom of the slab by 0.99 Å, so it doesn't simply lie on the face as that was cut. MoCl4* moves an atom of the slab by 0.96 Å, so it doesn't simply lie on the face as that was cut.", "rev-vdW-DF2": -0.6, "r²SCAN+rVV10": -0.51, "optB88-vdW": -0.59, "RPBE": -0.67}, {"member": "tetragonal MoSi₂(110)", "rev-vdW-DF2": -0.53, "r²SCAN+rVV10": -0.57, "optB88-vdW": -0.55, "RPBE": -0.53}, {"member": "tetragonal MoSi₂(112)", "rev-vdW-DF2": -0.51, "r²SCAN+rVV10": -0.63, "optB88-vdW": -0.58, "RPBE": -0.71}, {"member": "β-Mo₂N(001)", "note": "MoCl5* has a moment in r²SCAN+rVV10 that differs from rev-vdW-DF2's by over 2 μB, so that energy may include the slab's own magnetism. MoCl4* has a moment in r²SCAN+rVV10 that differs from rev-vdW-DF2's by over 2 μB, so that energy may include the slab's own magnetism.", "rev-vdW-DF2": -0.9, "r²SCAN+rVV10": -1.1, "optB88-vdW": -1.06, "RPBE": -0.75}], "agreement": {"margin": 0.05, "all methods but RPBE": {"on_each_member's_sign": {"agree": 9, "disagree": 0}, "on_each_pair's_order": {"agree": 29, "disagree": 2, "too_close_to_tell": 5}}, "all methods": {"on_each_member's_sign": {"agree": 9, "disagree": 0}, "on_each_pair's_order": {"agree": 26, "disagree": 2, "too_close_to_tell": 8}}, "r²SCAN+rVV10 against rev-vdW-DF2": {"on_each_member's_sign": {"agree": 9, "disagree": 0}, "on_each_pair's_order": {"agree": 29, "disagree": 2, "too_close_to_tell": 5}, "mean_difference": -0.0233, "mean_absolute_difference_as_percent_of_the_mean_size": 12.0, "mean_absolute_difference_in_changes_between_members_as_percent_of_their_mean_size": 36.2}, "optB88-vdW against rev-vdW-DF2": {"on_each_member's_sign": {"agree": 9, "disagree": 0}, "on_each_pair's_order": {"agree": 31, "disagree": 0, "too_close_to_tell": 5}, "mean_difference": -0.0622, "mean_absolute_difference_as_percent_of_the_mean_size": 8.0, "mean_absolute_difference_in_changes_between_members_as_percent_of_their_mean_size": 16.3}, "RPBE against rev-vdW-DF2": {"on_each_member's_sign": {"agree": 9, "disagree": 0}, "on_each_pair's_order": {"agree": 28, "disagree": 0, "too_close_to_tell": 8}, "mean_difference": -0.0278, "mean_absolute_difference_as_percent_of_the_mean_size": 11.2, "mean_absolute_difference_in_changes_between_members_as_percent_of_their_mean_size": 34.1}}}, {"quantity": "the barrier, as the rise from the reactants to the highest of them, the top and the products, in eV", "methods_and_checks": ["Plane-wave PAW DFT. rev-vdW-DF2 made the structures and vibrations, from starts that learned potentials proposed, and r²SCAN+rVV10, optB88-vdW and RPBE are single points on those structures. optB88-vdW is close kin to rev-vdW-DF2, so their agreement shows little, and RPBE has no dispersion, so it binds large fragments too weakly. A star marks what is adsorbed. Each fragment is alone in its cell on a clean face, where a film that grows is crowded and rough. Energies are electronic, with no zero-point energy unless they say so. Against 15 barriers of small molecules on Ru, Rh, Ir and NiAl, derived from measurements (three are those of functionals that match molecular beams, one of them RPBE), the mean absolute error was 0.41 eV (46% of the mean size) in rev-vdW-DF2, 0.50 (55%) in r²SCAN+rVV10, 0.35 (39%) in optB88-vdW and 0.16 (18%) in RPBE. On average rev-vdW-DF2 put the 7 from the gas 0.56 eV (77%) too low, the 5 splittings on the surface 0.29 eV (31%) too low and the 3 recombinations 0.28 eV (22%) too high. In rev-vdW-DF2, 29 differences between them of over 0.2 eV (0.87 on average) were 58% off, and 86% had the right sign. So rev-vdW-DF2 missed our pass mark (0.2 eV and 25%, with differences under 50% off and 85% right in sign). RPBE met it. Trends between faces are barely tested. No measured case had a halogen, a precursor or a large ligand, or was on Mo or a silicide. In all 26 whole reactions that were checked against tabulated enthalpies (of metal halides, carbonyls and RuO₄), all four methods put the way from the gaseous precursor to the film too far uphill, by a mean 1.6 to 1.9 eV a molecule (47% to 57% of the mean size). Their spread doesn't show this error, and how it's shared among the steps is unknown."]}]}